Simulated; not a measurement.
{"formula": "Hf4Zr3Ti", "space_group": "Pmm2", "property": "relaxed structure and formation energy", "method": {"name": "r²SCAN", "program": "dft", "known_error": "On alloys and other crystals with few anions or none in our tests, it missed measured formation enthalpies by 0.05 eV per atom and volumes by 1.5% on average. Its competing phases and elements may have used any of our builds. Put on one zero, their energies agreed within 0.13 meV per atom in nine of ten, but about one magnetic run in fifty ended in another state."}, "notes": ["A learned potential took the relaxation's first steps, and DFT finished it. No distortion of lower symmetry was looked for, except any that an order of spins or orbitals brings, so the crystal may be unstable against one.", "The values with spin–orbit coupling rest on a further run, with no atom moved. All the others leave it out.", "The hull is built from a list of measured and predicted phases of these elements, in the same method. Most of those were relaxed by a learned potential and then loosely by DFT, which in a few left the potential's cell as it was.", "In our tests the cohesive energies of 22 transition metals missed by 0.4 eV per atom on average, and a compound carries its elements' errors in proportion.", "The states at the Fermi level are averaged over about 0.1 eV.", "A label such as Hf1 counts that element's sites, in the structure's order.", "The formation energy is relative to hcp Hf, ω-Zr (lower in r²SCAN than its usual form) and ω-Ti (lower in r²SCAN than its usual form).", "Our list of phases has no other structure of this formula, so none was compared."], "structure": {"cell": {"a": 3.094, "b": 4.855, "c": 11.67}, "sites": [["Hf", "1a", 0, 0, 0], ["Hf", "1b", 0, 0.5, 0.3549], ["Hf", "1c", 0.5, 0, 0.4922], ["Hf", "1d", 0.5, 0.5, 0.8674], ["Zr", "1a", 0, 0, 0.7443], ["Zr", "1b", 0, 0.5, 0.6126], ["Zr", "1c", 0.5, 0, 0.2371], ["Ti", "1d", 0.5, 0.5, 0.114]], "relaxed_in": "r²SCAN", "before_relaxation": {"source": "a calculated one from the Alexandria database", "space_group": "Pmm2", "cell": {"a": 3.1, "b": 4.841, "c": 11.72}, "sites": [["Hf", "1a", 0, 0, 0], ["Hf", "1b", 0, 0.5, 0.3533], ["Hf", "1c", 0.5, 0, 0.492], ["Hf", "1d", 0.5, 0.5, 0.8661], ["Zr", "1a", 0, 0, 0.7448], ["Zr", "1b", 0, 0.5, 0.6104], ["Zr", "1c", 0.5, 0, 0.2372], ["Ti", "1d", 0.5, 0.5, 0.1117]]}}, "values": {"formation_energy_eV_per_atom": 0.03, "energy_above_hull_meV_per_atom": 50, "cohesive_energy_eV_per_atom": 5.87, "band_gap_eV": 0.0, "states_at_fermi_level_per_eV_per_atom": 0.99, "unenhanced_sommerfeld_coefficient_mJ_per_K2_per_mol_of_atoms": 2.32, "density_g_per_cm3": 9.81, "volume_Å3_per_atom": 21.91, "magnetic_order": "none", "formation_energy_with_spin_orbit_eV_per_atom": 0.027, "band_gap_with_spin_orbit_eV": 0.0, "states_at_fermi_level_with_spin_orbit_per_eV_per_atom": 0.98, "dimensions_of_bonding": 3, "is_polar": true, "nearest_neighbours_Å": {"Zr–Ti": 2.82, "Zr–Zr": 2.87, "Hf–Ti": 2.88, "Hf–Zr": 2.98}, "neighbours": {"Hf1": "3 Zr (1 at 2.98 and 2 at 3.17 Å), 6 Hf (2 at 3.09 and 4 at 3.27 Å) and 4 Ti at 3.17 Å", "Hf2": "5 Zr (1 at 3.01 and 4 at 3.19 Å), 6 Hf (2 at 3.09 and 4 at 3.29 Å) and 2 Ti at 3.21 Å", "Hf3": "7 Zr (1 at 2.98, 4 at 3.20 and 2 at 3.32 Å) and 6 Hf (2 at 3.09 and 4 at 3.29 Å)", "Hf4": "1 Ti at 2.88 Å, 6 Hf (2 at 3.09 and 4 at 3.27 Å) and 6 Zr (4 at 3.22 and 2 at 3.35 Å)", "Zr1 and Zr2": "4 Zr at 2.87 to 3.09 Å and 7 Hf at 2.98 to 3.35 Å", "Zr3": "2 Ti at 2.82 Å, 7 Hf (1 at 2.98, 2 at 3.17 and 4 at 3.19 Å) and 2 Zr at 3.09 Å", "Ti": "2 Zr at 2.82 Å, 7 Hf (1 at 2.88, 4 at 3.17 and 2 at 3.21 Å) and 2 Ti at 3.09 Å"}, "lowest_mixture_of_other_formulas": [{"formula": "HfZr2", "space_group": "P6/mmm", "share_of_atoms": 0.562, "formation_energy_eV_per_atom": -0.03, "structure_is_from": "OQMD"}, {"formula": "Hf", "share_of_atoms": 0.25}, {"formula": "HfTi2", "space_group": "P6/mmm", "share_of_atoms": 0.188, "formation_energy_eV_per_atom": -0.017, "structure_is_from": "OQMD"}], "energy_above_that_mixture_meV_per_atom": 50}, "notes_on_the_results": {"notes": ["No lower state came from starting with parallel or opposed spins. The first, coarse run had moments, which died in the relaxation."]}, "run_times": {"relaxation_and_ground_state": ["The learned potential PET-MAD, first guess at the structure, which DFT may not use (8 atoms): 16 s on 4 vCPUs (AMD EPYC).", "r²SCAN single point, 17 runs (8 atoms): from 14 s (216 k-points, light settings) to 62 s (216 k-points, spin-polarised, light settings) on 4 vCPUs (AMD EPYC), summing to 12 min.", "r²SCAN single point, 8 runs (16 atoms, spin-polarised): from 25 s (108 k-points, light settings) to 81 s (280 k-points) on 16 vCPUs, summing to 4.8 min.", "r²SCAN relaxation, 2 runs (8 atoms, 216 k-points, spin-polarised): 42 s (6 steps) and 45 s (7 steps) on 16 vCPUs (AMD EPYC).", "r²SCAN single point with band energies (8 atoms, 264 k-points, bands at 242 k-points): 18 s on 16 vCPUs (AMD EPYC).", "r²SCAN single point with density of states (8 atoms, 120 k-points, 960-point k-mesh for the density of states): 18 s on 16 vCPUs (AMD EPYC).", "r²SCAN+SOC single point with density of states (8 atoms, 120 k-points, 960-point k-mesh for the density of states): 56 s on 16 vCPUs (AMD EPYC).", "Together these used 2.9 vCPU-hours."]}}